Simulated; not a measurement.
{"formula": "Ba2Au3Ge5", "space_group": "Ibam", "property": "relaxed structure and formation energy", "method": {"name": "r²SCAN", "program": "our DFT code", "known_error": "On alloys and other crystals with few anions or none in our tests, it missed measured formation enthalpies by 0.05 eV per atom and volumes by 1.5% on average. Its competing phases and elements may have used any of our builds. Put on one zero, their energies agreed within 0.13 meV per atom in nine of ten, but about one magnetic run in fifty ended in another state."}, "notes": ["A learned potential took the relaxation's first steps, and DFT finished it. No distortion of lower symmetry was looked for, except any that an order of spins or orbitals brings, so the crystal may be unstable against one.", "The values with spin–orbit coupling rest on a further run, with no atom moved. All the others leave it out. In our tests on six compounds, our DFT code and VASP differed by 0.01 eV per atom on average in the coupling's effect on the formation energy.", "The hull is built from a list of measured and predicted phases of these elements, in the same method. Most of those were relaxed by a learned potential and then loosely by DFT, which in a few left the potential's cell as it was.", "In our tests the cohesive energies of 22 transition metals missed by 0.4 eV per atom on average, and a compound carries its elements' errors in proportion.", "The states at the Fermi level are averaged over about 0.1 eV.", "A label such as Au1 counts that element's sites, in the structure's order.", "The formation energy is relative to bcc Ba, fcc Au and diamond Ge.", "Our list of phases has no other structure of this formula, so none was compared."], "structure": {"cell": {"a": 10.513, "b": 13.172, "c": 6.579}, "sites": [["Ba", "8j", 0.2465, 0.3772, 0], ["Au", "4a", 0, 0, 0.25], ["Au", "8j", 0.1208, 0.6292, 0], ["Ge", "4b", 0.5, 0, 0.25], ["Ge", "8g", 0, 0.2454, 0.25], ["Ge", "8j", 0.1283, 0.1253, 0]], "relaxed_in": "r²SCAN", "before_relaxation": {"source": "a calculated one from the Alexandria database", "space_group": "Ibam", "cell": {"a": 10.657, "b": 13.291, "c": 6.647}, "sites": [["Ba", "8j", 0.2465, 0.3767, 0], ["Au", "4a", 0, 0, 0.25], ["Au", "8j", 0.1227, 0.6284, 0], ["Ge", "4b", 0.5, 0, 0.25], ["Ge", "8g", 0, 0.2456, 0.25], ["Ge", "8j", 0.128, 0.1234, 0]]}}, "values": {"formation_energy_eV_per_atom": -0.498, "energy_above_hull_meV_per_atom": 11, "cohesive_energy_eV_per_atom": 3.87, "band_gap_eV": 0.0, "states_at_fermi_level_per_eV_per_atom": 0.31, "unenhanced_sommerfeld_coefficient_mJ_per_K2_per_mol_of_atoms": 0.73, "density_g_per_cm3": 8.96, "volume_Å3_per_atom": 22.78, "magnetic_order": "none", "formation_energy_with_spin_orbit_eV_per_atom": -0.509, "band_gap_with_spin_orbit_eV": 0.0, "states_at_fermi_level_with_spin_orbit_per_eV_per_atom": 0.32, "dimensions_of_bonding": 3, "is_polar": false, "nearest_neighbours_Å": {"Au–Ge": 2.64, "Ge–Ge": 2.65, "Ba–Ge": 3.47}, "neighbours": {"Ba": "10 Ge at 3.47 to 3.54 Å and 6 Au (2 at 3.52, 3 at 3.55 and 1 at 3.57 Å) [1 more Ge at 4.01 Å]", "Au1": "6 Ge (4 at 2.69 and 2 at 3.23 Å), 2 Au at 3.29 Å and 4 Ba at 3.52 Å", "Au2": "5 Ge (1 at 2.64, 2 at 2.66 and 2 at 2.69 Å) and 4 Ba (3 at 3.55 and 1 at 3.57 Å)", "Ge1": "4 Au at 2.69 Å, 4 Ge (2 at 3.29 and 2 at 3.35 Å) and 4 Ba at 3.47 Å", "Ge2": "2 Ge at 2.65 Å, 3 Au (2 at 2.66 and 1 at 3.23 Å) and 4 Ba (2 at 3.52 and 2 at 3.53 Å) [3 more Ge at 3.29 to 3.35 Å]", "Ge3": "3 Au (1 at 2.64 and 2 at 2.69 Å), 2 Ge at 2.65 Å and 4 Ba (1 at 3.52 and 3 at 3.54 Å) [1 more Ba at 4.01 Å]"}, "lowest_mixture_of_other_formulas": [{"formula": "Ba4Au3Ge20", "space_group": "Pm-3n", "share_of_atoms": 0.456, "formation_energy_eV_per_atom": -0.365, "structure_is_from": "the Materials Project"}, {"formula": "BaAu3Ge", "space_group": "P4/nmm", "share_of_atoms": 0.366, "formation_energy_eV_per_atom": -0.582, "structure_is_by_analogy": true}, {"formula": "Ba2AuGe3", "space_group": "Fmmm", "share_of_atoms": 0.177, "formation_energy_eV_per_atom": -0.731, "structure_is_from": "OQMD"}], "energy_above_that_mixture_meV_per_atom": 11}, "notes_on_the_results": {"notes": ["The relaxed crystal is itself among the listed phases, one from Alexandria.", "No lower state came from starting with parallel spins."]}, "run_times": {"relaxation_and_ground_state": ["The learned potential PET-MAD, first guess at the structure, which DFT may not use (20 atoms): 14 s on 4 vCPUs (Intel Xeon).", "Our DFT code, r²SCAN single point, 2 runs (20 atoms): 35 s (24 k-points, spin-polarised) and 53 s (96 k-points, light settings) on 4 vCPUs (Intel Xeon).", "Our DFT code, r²SCAN single point, 3 runs (20 atoms): from 14 s (96 k-points, spin-polarised, light settings) to 52 s (256 k-points) on 16 vCPUs, summing to 98 s.", "Our DFT code, r²SCAN relaxation, 2 runs (20 atoms): 30 s (96 k-points, 6 steps) and 40 s (256 k-points, 5 steps) on 16 vCPUs (Intel Xeon).", "Our DFT code, r²SCAN single point with band energies (20 atoms, 96 k-points, bands at 116 k-points): 86 s on 16 vCPUs (Intel Xeon).", "Our DFT code, r²SCAN single point with density of states (20 atoms, 45 k-points, 360-point k-mesh for the density of states): 61 s on 16 vCPUs (AMD EPYC).", "Our DFT code, r²SCAN+SOC single point with density of states (20 atoms, 45 k-points, 360-point k-mesh for the density of states): 1.9 min on 16 vCPUs (Intel Xeon).", "Together these used 2.0 vCPU-hours."]}}